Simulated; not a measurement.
{"material": "amorphous La₆₉Si₁₄Ta₁₂Al₅ oxide", "family": "amorphous high-κ oxides", "design": {"base": "La", "second": "Al", "second_percent": 5, "third": "Si", "third_percent": 14, "fourth": "Ta", "fourth_percent": 12, "nitrogen": 0}, "nominal_atomic_percent": {"Al": 1.86, "La": 25.65, "O": 62.83, "Si": 5.2, "Ta": 4.46}, "method": "One cell of this glass, which learned potentials quenched from the melt and DFT then relaxed. One cell's values scatter about the glass's. Springs kept the hot anions from pairing. So fast a quench leaves more disorder than a real glass has, and the composition may really crystallise or unmix. VASP then calculated the cells in r²SCAN+rVV10 at one k-point, without spin. A cell counts as relaxed if no force is over 0.15 eV/Å. A learned potential proposes how the ions follow a strain or a field, and directions in which it slides are pinned. That can leave one cell's modulus a fifth too high. The moduli are Voigt's averages, an upper bound. Neighbours are counted within 1.32 times the cation's usual distance to its three nearest anions, and their means are over the cations. The mean bond length averages each kind of bond's median. The formation energy is from the elements' crystals and molecules, whose runs had their own cutoff and k-meshes, with no correction. The electrons' responses are plain r²SCAN's. The spectrum is of independent electrons on a finer mesh, with the empty bands raised by HSE06's shift. Tauc's line is fitted where α is 30,000 to 200,000 per cm, and no gap is given where it ends well below the cells' lowest transitions. The index is at 633 nm, from ε∞ in a finite field, with that spectrum's dispersion.", "check_against_measurements": {"summary": "Against measurements on dense films and bulk glasses of oxides and oxynitrides, this method's mean error, and its root-mean-square error in a change, were: density 1% low and 5% (45 cases); Young's modulus 18% low and 21% (29 cases); index 1% high and 3% (34 cases); dielectric constant κ 3% low and 37% (76 cases); Tauc gap 13% low and 23% (31 cases, and 1 with no value). Over amorphous materials of all sorts, they were 1% high and 2% for 50 bond lengths, and 1% high and 13% for 53 coordination numbers. No formation energy or thermal conductivity was compared.", "properties": {"density": {"bar": "met", "least_change_taken_as_resolved": "12%"}, "Young's modulus": {"bar": "missed, with an error in a change of 21% (23% among films), against a bar of 11% and 64% for predicting no change", "least_change_taken_as_resolved": "26%"}, "refractive index": {"bar": "missed, with an error in a change of 4.1% among films, against a bar of 3.5% and 19% for predicting no change", "least_change_taken_as_resolved": "7%"}, "dielectric constant κ": {"bar": "missed, with an error in a change of 37% (45% among films), against a bar of 15% and 90% for predicting no change", "least_change_taken_as_resolved": "57%"}, "Tauc gap": {"bar": "missed, with an error in a change of 23%, against a bar of 9% and 39% for predicting no change", "least_change_taken_as_resolved": "26%"}, "mean bond length": {"bar": "missed, with an error in a change of 2.7% among films, against a bar of 2% and 22% for predicting no change", "least_change_taken_as_resolved": "4%"}, "mean coordination number": {"bar": "missed, with an error in a change of 13% (15% among films), against a bar of 10% and 69% for predicting no change", "least_change_taken_as_resolved": "17%"}}}, "known_limit": "In the comparison with measurements, five of nine films with much La or Zr had a calculated κ of 1.6 to 1.8 times the measured one, though two of LaLuO₃ had a third too little. So a rise in κ that comes from adding either may not be real.", "atoms_in_the_cell": {"Al": 2, "La": 26, "O": 64, "Si": 6, "Ta": 4}, "density_g_per_cm3": 6.223, "youngs_modulus_gpa": 92.55, "mean_coordination": 6.579, "mean_bond_length_angstrom": 2.364, "formation_energy_ev_per_atom": -3.577, "static_dielectric_constant": 20.819, "refractive_index": 2.026, "tauc_gap_ev": 5.154, "bulk_modulus_gpa": 82.274, "shear_modulus_gpa": 35.257, "electronic_dielectric_constant": 3.987, "hse06_gap_between_levels_at_gamma_ev": 4.936, "failures": [], "structure_from_the_learned_potential": {"cubic_cell_side_angstrom": 11.456, "positions_angstrom": {"Al": [[7.915, 6.096, 7.492], [9.487, 2.86, 3.191]], "La": [[10.05, 8.436, 6.507], [4.458, 0.838, 5.383], [1.926, 6.333, 7.609], [10.668, 4.765, 5.352], [4.837, 8.235, 6.096], [7.902, 4.249, 0.001], [4.028, 5.404, 1.711], [7.939, 6.281, 3.625], [5.031, 5.021, 8.844], [10.969, 0.547, 5.284], [1.673, 3.126, 3.206], [7.909, 2.658, 6.745], [11.013, 5.816, 1.326], [2.488, 3.214, 10.648], [4.685, 1.217, 1.052], [6.63, 2.926, 3.285], [5.307, 0.897, 9.006], [7.48, 10.787, 4.097], [10.632, 0.228, 9.142], [1.643, 7.201, 3.898], [0.193, 10.378, 1.193], [4.537, 9.318, 2.547], [8.039, 0.286, 0.688], [2.349, 7.557, 10.979], [9.499, 8.29, 10.597], [5.77, 8.511, 9.407]], "O": [[3.782, 7.209, 8.954], [6.001, 5.015, 4.592], [9.441, 2.234, 11.242], [1.151, 1.161, 7.516], [8.606, 6.724, 0.885], [3.232, 0.844, 10.529], [3.974, 5.83, 6.539], [11.446, 8.18, 0.35], [8.756, 11.007, 6.225], [10.339, 7.368, 3.132], [4.746, 7.686, 0.668], [10.063, 5.166, 10.479], [6.438, 10.258, 7.65], [2.007, 6.639, 1.644], [0.067, 2.636, 9.631], [2.539, 8.828, 6.872], [6.521, 7.153, 7.552], [4.915, 3.186, 6.698], [1.96, 11.139, 5.299], [6.168, 11.263, 2.246], [8.55, 3.614, 4.589], [6.656, 8.029, 2.579], [2.188, 3.984, 8.413], [4.873, 3.004, 9.919], [10.321, 2.407, 6.903], [0.351, 3.467, 0.74], [1.989, 9.508, 3.059], [7.424, 4.506, 8.053], [10.97, 2.568, 4.013], [1.586, 10.497, 9.295], [3.972, 7.699, 4.085], [6.45, 5.419, 1.746], [11.078, 4.796, 7.887], [9.396, 9.891, 2.335], [8.759, 6.201, 5.944], [6.681, 2.499, 1.057], [8.016, 0.787, 8.401], [3.458, 0.199, 3.174], [3.039, 5.016, 4.027], [4.124, 10.043, 9.678], [0.396, 5.087, 3.392], [6.47, 6.211, 10.538], [3.282, 3.152, 1.428], [0.017, 10.339, 7.173], [0.311, 0.943, 11.429], [7.261, 8.839, 11.263], [8.948, 9.699, 8.442], [8.64, 1.353, 2.908], [6.129, 0.24, 10.916], [1.26, 3.561, 5.943], [9.138, 4.218, 2.106], [0.335, 6.841, 9.348], [9.318, 6.714, 8.498], [3.598, 0.032, 7.422], [9.879, 10.543, 10.957], [0.345, 6.879, 5.957], [10.904, 9.594, 4.491], [2.503, 10.021, 0.303], [5.337, 10.09, 4.795], [4.338, 2.797, 4.086], [8.56, 8.579, 4.527], [3.246, 5.338, 10.935], [0.832, 0.453, 3.125], [6.681, 1.371, 5.147]], "Si": [[11.051, 2.396, 11.236], [7.975, 10.77, 7.665], [9.831, 8.862, 3.503], [10.566, 5.775, 9.087], [2.847, 10.739, 10.351], [2.055, 10.998, 3.647]], "Ta": [[1.968, 10.54, 7.297], [4.406, 4.42, 5.301], [0.706, 2.987, 7.652], [6.71, 7.266, 0.797]]}}, "structure_relaxed_by_dft": {"cubic_cell_side_angstrom": 11.42, "positions_angstrom": {"Al": [[7.904, 6.088, 7.505], [9.442, 2.844, 3.144]], "La": [[9.99, 8.414, 6.496], [4.452, 0.755, 5.395], [1.939, 6.339, 7.588], [10.638, 4.723, 5.342], [4.847, 8.164, 6.063], [7.852, 4.219, 11.379], [4.014, 5.426, 1.794], [7.911, 6.214, 3.602], [5.028, 5.057, 8.857], [10.919, 0.556, 5.28], [1.686, 3.081, 3.237], [7.855, 2.704, 6.72], [10.99, 5.802, 1.316], [2.498, 3.257, 10.64], [4.643, 1.182, 1.002], [6.571, 2.838, 3.262], [5.274, 0.995, 8.933], [7.465, 10.723, 4.055], [10.592, 0.238, 9.106], [1.603, 7.206, 3.917], [0.188, 10.35, 1.2], [4.492, 9.279, 2.537], [7.995, 0.244, 0.637], [2.4, 7.591, 10.953], [9.482, 8.262, 10.559], [5.793, 8.59, 9.389]], "O": [[3.797, 7.212, 8.915], [5.942, 4.961, 4.55], [9.417, 2.204, 11.166], [1.099, 1.109, 7.484], [8.601, 6.724, 0.89], [3.203, 0.893, 10.428], [3.99, 5.778, 6.559], [0.007, 8.174, 0.344], [8.746, 10.961, 6.188], [10.316, 7.319, 3.129], [4.744, 7.708, 0.64], [10.028, 5.144, 10.436], [6.364, 10.302, 7.562], [2.011, 6.658, 1.658], [0.1, 2.628, 9.586], [2.545, 8.788, 6.808], [6.532, 7.173, 7.541], [4.99, 3.124, 6.742], [1.96, 11.112, 5.3], [6.128, 11.232, 2.222], [8.487, 3.608, 4.525], [6.622, 7.988, 2.592], [2.226, 3.956, 8.377], [4.911, 3.03, 9.967], [10.289, 2.44, 6.864], [0.365, 3.462, 0.732], [1.97, 9.476, 3.058], [7.418, 4.51, 8.106], [10.909, 2.566, 3.998], [1.536, 10.447, 9.282], [3.956, 7.627, 4.046], [6.426, 5.409, 1.699], [11.087, 4.777, 7.858], [9.35, 9.841, 2.319], [8.707, 6.122, 5.935], [6.658, 2.463, 1.034], [7.968, 0.833, 8.343], [3.442, 0.21, 3.167], [3.026, 4.98, 4.065], [4.055, 9.981, 9.655], [0.401, 5.067, 3.39], [6.496, 6.242, 10.476], [3.326, 3.156, 1.464], [11.411, 10.263, 7.166], [0.319, 0.931, 11.392], [7.263, 8.854, 11.247], [8.836, 9.669, 8.426], [8.611, 1.316, 2.884], [6.092, 0.213, 10.812], [1.306, 3.477, 5.892], [9.108, 4.204, 2.059], [0.379, 6.81, 9.344], [9.335, 6.719, 8.455], [3.546, 0.068, 7.441], [9.857, 10.502, 10.916], [0.324, 6.862, 5.961], [10.873, 9.561, 4.468], [2.513, 10.087, 0.349], [5.327, 10.02, 4.753], [4.27, 2.73, 4.151], [8.521, 8.52, 4.517], [3.26, 5.364, 10.934], [0.807, 0.464, 3.13], [6.672, 1.331, 5.133]], "Si": [[11.032, 2.387, 11.186], [7.921, 10.771, 7.613], [9.795, 8.813, 3.493], [10.566, 5.758, 9.055], [2.807, 10.744, 10.313], [2.036, 10.972, 3.647]], "Ta": [[1.941, 10.494, 7.28], [4.384, 4.344, 5.33], [0.731, 2.963, 7.622], [6.704, 7.259, 0.792]]}}, "run_times": ["melt and quench on the learned potential PET-MAD-S 1.6 (with VASP's single points, to correct its pressure), 6 runs (99 to 102 atoms): 5,721 to 7,659 s each on 4 vCPUs (AMD EPYC, Intel Xeon).", "r²SCAN+rVV10 relaxation in VASP, 6 runs (99 to 102 atoms): 483 to 3,876 s each on 16 vCPUs (AMD EPYC, Intel Xeon).", "r²SCAN response to a field in VASP, 4 runs (99 to 102 atoms): 1,769 to 2,802 s each on 16 vCPUs (AMD EPYC, Intel Xeon).", "r²SCAN+rVV10 force constants in VASP, 4 runs (99 to 102 atoms): 692 to 1,668 s each on 16 vCPUs (AMD EPYC, Intel Xeon).", "r²SCAN+rVV10 elastic constants in VASP, 6 runs (99 to 102 atoms): 1,438 to 3,128 s each on 16 vCPUs (AMD EPYC, Intel Xeon).", "HSE06 levels in VASP, 4 runs (99 to 102 atoms): 306 to 657 s each on 16 vCPUs (AMD EPYC, Intel Xeon).", "r²SCAN optical spectrum in VASP, 4 runs (99 to 102 atoms): 1,082 to 1,422 s each on 16 vCPUs (AMD EPYC, Intel Xeon)."]}